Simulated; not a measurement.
{"title": "The residual resistivity of Mo (bcc) with Zn on sites of Mo, 3.0 for each 100 of all its sites", "composition, at.%": {"Mo": 97.0, "Zn": 3.0}, "the perfect crystal": "Mo (bcc), Im-3m (229)", "series": ["The residual resistivity of Mo (bcc) with Zn on sites of Mo", "The residual resistivity of Mo (bcc) with defects, about 3 for each 100 of all the crystal's sites", "The residual resistivity of metals with Zn on sites of the host, about 3 for each 100 of all the crystal's sites"], "method": "The Kubo–Greenwood formula, summed by our own script on the levels and velocities of plane-wave PAW DFT in VASP 6.6.1, in r²SCAN, PBEsol and LDA, all on structures that PBEsol relaxed at 400 eV on 2×2×2 k-points. Each method has one self-consistent run on each cell, on 8 other inequivalent k-points, at 400 eV, with a Gaussian smearing of 0.1 eV and the PBE PAW datasets Zn and Mo. The runs have no spin, and no moments were tried. A periodic cell conducts perfectly by itself, so each one's conductivity, as a mean over directions, was summed with an added scattering rate η of 0.1 to 0.5 eV (a Lorentzian's half width), and fitted to 1/(ρ + aη) + cη. The result is the cells' mean ρ, and the extrapolation is our own. The atoms are at rest, so it leaves out phonons, as well as grain boundaries, surfaces, spin–orbit coupling and localisation beyond the cell.", "structures found by": "Three supercells of different shapes each had 200 Mo sites. In each, 6 random Mo atoms were replaced by Zn. Each cell was shaken and relaxed on the learned potential PET-MAD, and PBEsol then relaxed its atoms and its cell. The disorder is frozen in, and wasn't annealed. We didn't calculate whether the crystal would hold so much, or would hold it in this form, so a real film may instead have other defects, clusters or a second phase.", "our tests": "We compared about 680 of our results with about 3 defects for each 100 sites, in PBEsol, with the dilute limit by another method and program, which they needn't match exactly. In hosts with ample carriers, about 530 defects with no spin gave a median of 0.99 times that limit, with four fifths between 0.78 and 1.22 times, and all between 0.3 and 2.5. Another 70 weak scatterers, whose limit is under 5 µΩ·cm, gave 0.8 to 2.3 times, and 34 that were run with spin 0.2 to 1.9. In semimetals and other hosts with few carriers, 46 gave 0.1 to 3.3 times. That leaves out the cases that we call unresolved and ten whose guests lay in another place, and no larger amount was compared. The functionals share these errors, so their spread is no bound on them.", "lab check": "This method narrowly passed its lab check on crystals. r²SCAN (or PBEsol, for three with moments) was off by a factor of 1.32 on average, where our limit for passing is 1.35, against the measured residual resistivities of 21 crystals with 2 to 26% of vacancies or solutes. It gave 0.6 to 1.3 times the measured value, but 3.5 times for one nitride whose perfect crystal is unstable. It put in the right order all ten pairs that differ only in amount, and whose measured values differ by over 20%. None had interstitials or exchanged atoms, and none was of NiAl, TiN, Ru, Mo, Rh or Ir.", "results": {"r²SCAN": {"the residual resistivity, in µΩ·cm": 18.7, "the same from each cell alone, µΩ·cm": [20.7, 17.2, 18.2], "the same from η of 0.2 to 0.6 eV, µΩ·cm": 20.4, "the same for the perfect crystal, which should give zero, µΩ·cm": 0.1, "states at the Fermi level, per eV and atom": 0.53, "the perfect crystal's states there": 0.52}, "PBEsol": {"the residual resistivity, in µΩ·cm": 18.9, "the same from each cell alone, µΩ·cm": [21.7, 16.6, 18.5], "the same from η of 0.2 to 0.6 eV, µΩ·cm": 20.7, "the same for the perfect crystal, which should give zero, µΩ·cm": 0.1, "states at the Fermi level, per eV and atom": 0.56, "the perfect crystal's states there": 0.57}, "LDA": {"the residual resistivity, in µΩ·cm": 19.1, "the same from each cell alone, µΩ·cm": [22.1, 16.2, 18.9], "the same from η of 0.2 to 0.6 eV, µΩ·cm": 20.8, "the same for the perfect crystal, which should give zero, µΩ·cm": 0.1, "states at the Fermi level, per eV and atom": 0.56, "the perfect crystal's states there": 0.57}}, "the methods' range, as % of their mean": 2, "the resistivity over the number of defects for each 100 of all the sites, µΩ·cm": {"r²SCAN": 6.2, "PBEsol": 6.3, "LDA": 6.4}, "each element's rough share of the states at the Fermi level within the atoms' spheres, in r²SCAN, %": {"Mo": 99, "Zn": 1}, "the relaxed cells, in PBEsol": {"density, g/cm³": 10.4, "the perfect crystal's density, g/cm³": 10.5, "swelling over the perfect crystal with as many sites, % by volume (unsure by 0.5 points or more)": -0.3, "the largest principal strain of any cell against the perfect crystal, at equal volumes, % (unsure by up to 2 points)": 0.1, "rms move of the atoms from their sites, Å": 0.02, "shortest and typical distance from an atom of the first element to the nearest of the second, Å": {"Zn–Zn": [2.64, 5.3], "Zn–Mo": [2.7, 2.72], "Mo–Mo": [2.63, 2.68]}}, "the first cell": {"vectors, Å": [[-3.121, -6.241, -12.477], [3.128, -12.47, 6.231], [-14.042, -1.55, 4.673]], "atoms, Å": [["Zn", -7.8, -10.91, -4.69], ["Zn", -9.35, -15.58, -0.01], ["Zn", -4.68, -10.91, 1.55], ["Zn", -12.47, -6.22, 3.11], ["Zn", -9.34, -3.1, 3.1], ["Zn", -7.82, -1.57, 1.58], ["Mo", -9.38, -18.71, -3.12], ["Mo", -7.8, -17.18, -4.7], ["Mo", -6.25, -15.6, -6.24], ["Mo", -6.23, -18.7, -3.12], ["Mo", -4.68, -17.15, -4.68], ["Mo", -3.12, -15.6, -6.25], ["Mo", -1.56, -14.03, -7.8], ["Mo", -1.55, -17.16, -4.69], ["Mo", -14.04, -14.02, -4.69], ["Mo", -12.48, -12.46, -6.24], ["Mo", -14.04, -17.14, -1.57], ["Mo", -12.48, -15.59, -3.14], ["Mo", -10.92, -14.03, -4.7], ["Mo", -9.37, -12.49, -6.26], ["Mo", -7.8, -10.91, -7.76], ["Mo", -6.25, -9.36, -9.36], ["Mo", -4.69, -7.81, -10.91], ["Mo", -12.48, -18.71, -0.01], ["Mo", -10.93, -17.16, -1.59], ["Mo", -9.36, -15.6, -3.09], ["Mo", -7.8, -14.01, -4.68], ["Mo", -6.22, -12.5, -6.25], ["Mo", -4.68, -10.92, -7.81], ["Mo", -3.12, -9.36, -9.36], ["Mo", -7.78, -17.16, -1.59], ["Mo", -6.24, -15.59, -3.13], ["Mo", -4.68, -14.04, -4.69], ["Mo", -3.11, -12.47, -6.24], ["Mo", -1.55, -10.91, -7.82], ["Mo", -4.67, -17.15, -1.57], ["Mo", -3.13, -15.59, -3.12], ["Mo", -1.54, -14.03, -4.68], ["Mo", 0.0, -15.59, -3.13], ["Mo", -15.6, -9.35, -6.24], ["Mo", -14.05, -7.78, -7.8], ["Mo", -14.02, -10.91, -4.69], ["Mo", -12.48, -9.33, -6.3], ["Mo", -10.9, -7.77, -7.82], ["Mo", -14.03, -14.02, -1.57], ["Mo", -12.48, -12.47, -3.13], ["Mo", -10.87, -10.91, -4.69], ["Mo", -9.39, -9.33, -6.25], ["Mo", -7.8, -7.79, -7.8], ["Mo", -6.25, -6.24, -9.36], ["Mo", -12.43, -15.59, -0.01], ["Mo", -10.93, -14.01, -1.59], ["Mo", -9.37, -12.49, -3.11], ["Mo", -6.23, -9.34, -6.26], ["Mo", -4.68, -7.8, -7.8], ["Mo", -3.11, -6.24, -9.37], ["Mo", -10.93, -17.16, 1.56], ["Mo", -7.78, -14.02, -1.58], ["Mo", -6.22, -12.49, -3.11], ["Mo", -4.73, -10.91, -4.67], ["Mo", -3.12, -9.36, -6.24], ["Mo", -1.56, -7.8, -7.8], ["Mo", -7.77, -17.16, 1.57], ["Mo", -6.28, -15.59, -0.01], ["Mo", -4.67, -14.04, -1.57], ["Mo", -3.12, -12.47, -3.12], ["Mo", -1.57, -10.91, -4.69], ["Mo", -3.13, -15.59, 0.0], ["Mo", -1.56, -14.03, -1.57], ["Mo", 0.0, -12.47, -3.13], ["Mo", 0.01, -15.59, -0.01], ["Mo", -14.03, -7.8, -4.69], ["Mo", -12.48, -6.19, -6.24], ["Mo", -14.03, -10.91, -1.57], ["Mo", -12.48, -9.36, -3.15], ["Mo", -10.92, -7.79, -4.7], ["Mo", -9.36, -6.24, -6.24], ["Mo", -12.48, -12.46, -0.01], ["Mo", -10.92, -10.9, -1.56], ["Mo", -9.38, -9.33, -3.11], ["Mo", -7.8, -7.83, -4.68], ["Mo", -6.25, -6.24, -6.24], ["Mo", -4.69, -4.68, -7.8], ["Mo", -12.48, -15.58, 3.12], ["Mo", -10.93, -14.01, 1.56], ["Mo", -9.36, -12.51, 0.0], ["Mo", -7.8, -10.91, -1.62], ["Mo", -6.22, -9.35, -3.11], ["Mo", -4.67, -7.79, -4.69], ["Mo", -3.12, -6.24, -6.24], ["Mo", -9.35, -15.58, 3.06], ["Mo", -7.78, -14.01, 1.57], ["Mo", -6.26, -12.48, -0.02], ["Mo", -4.68, -10.92, -1.51], ["Mo", -3.11, -9.36, -3.12], ["Mo", -1.56, -7.8, -4.68], ["Mo", -6.23, -15.58, 3.12], ["Mo", -4.67, -13.98, 1.56], ["Mo", -3.1, -12.49, -0.02], ["Mo", -1.55, -10.92, -1.57], ["Mo", -14.03, -10.91, 1.55], ["Mo", -1.55, -14.03, 1.55], ["Mo", 0.01, -12.47, -0.01], ["Mo", 1.57, -14.03, 1.56], ["Mo", -15.6, -6.23, -3.13], ["Mo", -14.03, -7.79, -1.58], ["Mo", -12.48, -6.24, -3.11], ["Mo", -12.48, -9.35, -0.02], ["Mo", -10.91, -7.78, -1.57], ["Mo", -9.36, -6.23, -3.13], ["Mo", -7.8, -4.67, -4.68], ["Mo", -12.47, -12.44, 3.11], ["Mo", -10.9, -10.9, 1.55], ["Mo", -9.36, -9.37, -0.01], ["Mo", -7.8, -7.79, -1.55], ["Mo", -6.25, -6.23, -3.12], ["Mo", -4.68, -4.67, -4.67], ["Mo", -10.9, -14.03, 4.67], ["Mo", -9.35, -12.46, 3.12], ["Mo", -7.76, -10.9, 1.54], ["Mo", -6.26, -9.33, -0.02], ["Mo", -4.68, -7.79, -1.57], ["Mo", -3.13, -6.24, -3.12], ["Mo", -1.56, -4.68, -4.69], ["Mo", -9.36, -15.58, 6.21], ["Mo", -7.79, -14.03, 4.66], ["Mo", -6.25, -12.48, 3.13], ["Mo", -3.1, -9.33, -0.02], ["Mo", -1.56, -7.8, -1.56], ["Mo", -4.67, -14.02, 4.71], ["Mo", -3.11, -12.49, 3.13], ["Mo", -1.6, -10.91, 1.56], ["Mo", 0.01, -9.35, -0.01], ["Mo", -1.55, -14.03, 4.67], ["Mo", 0.01, -12.48, 3.11], ["Mo", 1.56, -10.92, 1.55], ["Mo", -14.03, -4.67, -1.56], ["Mo", -14.05, -7.8, 1.54], ["Mo", -12.48, -6.23, 0.04], ["Mo", -10.92, -4.67, -1.57], ["Mo", -12.48, -9.3, 3.11], ["Mo", -10.89, -7.81, 1.53], ["Mo", -9.36, -6.25, -0.01], ["Mo", -7.81, -4.68, -1.57], ["Mo", -6.25, -3.12, -3.12], ["Mo", -10.92, -10.91, 4.66], ["Mo", -9.36, -9.33, 3.1], ["Mo", -7.8, -7.77, 1.56], ["Mo", -6.24, -6.23, 0.0], ["Mo", -4.67, -4.68, -1.56], ["Mo", -3.13, -3.12, -3.12], ["Mo", -10.9, -14.02, 7.78], ["Mo", -9.36, -12.46, 6.23], ["Mo", -7.8, -10.9, 4.67], ["Mo", -6.26, -9.33, 3.14], ["Mo", -4.68, -7.83, 1.55], ["Mo", -3.13, -6.23, 0.0], ["Mo", -1.52, -4.68, -1.56], ["Mo", -7.78, -14.0, 7.76], ["Mo", -6.25, -12.45, 6.22], ["Mo", -4.68, -10.9, 4.63], ["Mo", -3.1, -9.34, 3.14], ["Mo", -1.56, -7.79, 1.56], ["Mo", -0.01, -6.25, 0.01], ["Mo", -3.11, -12.45, 6.22], ["Mo", -1.55, -10.91, 4.68], ["Mo", 0.02, -9.36, 3.11], ["Mo", 0.01, -12.47, 6.23], ["Mo", 1.57, -10.91, 4.67], ["Mo", -14.05, -4.65, 1.53], ["Mo", -10.91, -4.66, 1.51], ["Mo", -9.38, -3.13, 0.0], ["Mo", -12.48, -9.35, 6.23], ["Mo", -10.89, -7.8, 4.69], ["Mo", -9.4, -6.18, 3.11], ["Mo", -7.77, -4.66, 1.53], ["Mo", -6.24, -3.13, -0.01], ["Mo", -10.9, -10.9, 7.79], ["Mo", -9.35, -9.35, 6.23], ["Mo", -7.79, -7.79, 4.67], ["Mo", -6.26, -6.23, 3.11], ["Mo", -4.67, -4.69, 1.58], ["Mo", -3.13, -3.12, 0.0], ["Mo", -1.55, -1.56, -1.56], ["Mo", -9.36, -12.48, 9.34], ["Mo", -7.78, -10.9, 7.79], ["Mo", -6.24, -9.35, 6.25], ["Mo", -4.68, -7.78, 4.67], ["Mo", -3.13, -6.23, 3.11], ["Mo", -1.56, -4.68, 1.56], ["Mo", -0.02, -3.1, 0.01], ["Mo", -1.56, -7.79, 4.67], ["Mo", 0.0, -6.24, 3.12], ["Mo", -12.43, -3.16, 3.11], ["Mo", -12.48, -6.23, 6.18], ["Mo", -10.91, -4.66, 4.71], ["Mo", -7.79, -4.69, 4.68], ["Mo", -6.25, -3.13, 3.13], ["Mo", -4.72, -1.56, 1.55], ["Mo", -10.91, -14.02, 10.9]]}, "run_times": ["relaxations with the learned potential PET-MAD, and not DFT, 4 runs (200 atoms): 25 to 41 s each on 4 vCPUs (AMD EPYC).", "PBEsol relaxation, in VASP, 8 runs (200 atoms): 509 to 1,730 s each on 32 vCPUs (AMD EPYC, Intel Xeon).", "r²SCAN single point with optical matrix elements, in VASP, 6 runs (200 atoms): 1,781 to 2,708 s each on 32 vCPUs (AMD EPYC).", "PBEsol single point with optical matrix elements, in VASP, 6 runs (200 atoms): 1,168 to 3,165 s each on 32 vCPUs (AMD EPYC).", "LDA single point with optical matrix elements, in VASP, 6 runs (200 atoms): 1,130 to 2,963 s each on 32 vCPUs (AMD EPYC)."]}